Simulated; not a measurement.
{"step": "CH2OH* → CH2* + OH*", "face": "RuAl(100)", "about": "Part of a network of reactions for the thermal atomic layer deposition of RuAl on itself. The slab was cut from the crystal at rev-vdW-DF2's lattice (a = 2.993 Å), and is 8.8 Å thick, with its lowest 57% of atoms held and Al outermost. In rev-vdW-DF2 it had the lowest surface energy of 8 endings of 5 low-index faces that aren't polar, each in its smallest cell, at chemical potentials midway between those of the film's equilibria with its two neighbouring solids. In rev-vdW-DF2's tests of this slab with Cl, CO and an adatom, a finer k-mesh than the energies' moved an energy of adsorption by up to 0.02 eV (0.9%), a wider cell (where the site was the same) by 0.02 eV (0.9%), and more held layers by 0.02 eV (1.2%), where the percentages are of those energies' mean size.", "method": "Plane-wave PAW DFT in our DFT code. rev-vdW-DF2 made the structures and vibrations, from starts that learned potentials proposed, and r²SCAN+rVV10, optB88-vdW and RPBE are single points on those structures. optB88-vdW is close kin to rev-vdW-DF2, so their agreement shows little, and RPBE has no dispersion, so it binds large fragments too weakly. A star marks what is adsorbed. Each fragment is alone in its cell on a clean face, where a film that grows is crowded and rough. Energies are electronic, with no zero-point energy unless they say so. The slab is Al48Ru36, with its lowest 48 atoms held, in a cell of 1.07 nm² by 25 Å, with a dipole correction. Its k-mesh is 2×2 shifted for structures and 3×3 for energies, which are extrapolated from a Gaussian smearing of 0.2 eV. Each energy had a search for lower electronic states. rev-vdW-DF2's also tested for a magnet, and the other methods have spin only where it found one. Wavenumbers are with the slab held still, so by the reduced mass the stretch of a bond to one of its atoms is too low, by up to about half where that atom is much the lighter. Reactants and products are each at their lowest found, and apart, from runs that aren't among those timed here. Atoms count as bonded within 1.22 times the sum of their covalent radii plus 0.1 Å, and hollows of different stacking aren't told apart.", "search": "The learned potential PET-MAD began 18 scans and 40 guesses with the bonds half made, and refined the lowest, which it also tried at 24 other places. Another learned potential climbed from 32 copies of the lowest tops. DFT tried 2 of the lowest paths, and a lower one may exist. Moves between sites and conformers are taken to be faster than the step. One calculator jumped between all these structures, which is the likely cause of any warning on its trajectory's energy.", "known_errors": ["Against 15 barriers of small molecules on Ru, Rh, Ir and NiAl, derived from measurements (three are those of functionals that match molecular beams, one of them RPBE), the mean absolute error was 0.41 eV (46% of the mean size) in rev-vdW-DF2, 0.50 (55%) in r²SCAN+rVV10, 0.35 (39%) in optB88-vdW and 0.16 (18%) in RPBE. On average rev-vdW-DF2 put the 7 from the gas 0.56 eV (77%) too low, the 5 splittings on the surface 0.29 eV (31%) too low and the 3 recombinations 0.28 eV (22%) too high. In rev-vdW-DF2, 29 differences between them of over 0.2 eV (0.87 on average) were 58% off, and 86% had the right sign. So rev-vdW-DF2 missed our pass mark (0.2 eV and 25%, with differences under 50% off and 85% right in sign). RPBE met it. Trends between faces are barely tested. No measured case had a halogen, a precursor or a large ligand, or was on Mo or a silicide.", "A random 162 steps were searched again on PET-MAD alone, about three times as hard and from another seed. In rev-vdW-DF2 its top was over 0.1 eV lower (about 14% of a typical barrier) in 24, and that much higher in 11. Only 10 of the lower ones were converged saddles that lead to the products, and those were at most 0.5 eV lower.", "As a test of the program alone, VASP made r²SCAN+rVV10 single points on the same structures for 1099 steps of smaller fragments without spin. Its barriers differed from our DFT code's by a mean 0.004 eV (0.6% of their mean size), and by at most 0.03."], "outcome": "The top is a saddle that was converged on DFT's forces, with a negative curvature along its mode. DFT relaxations from its two sides gave the structures before and after it. Those could stop at 0.05 eV/Å, so either may be a shelf and no true minimum.", "top_above_the_reactants_eV": {"rev-vdW-DF2": 0.6, "r²SCAN+rVV10": 0.65, "optB88-vdW": 0.51, "RPBE": 0.56, "range": "0.14 eV, 24% of their mean size (0.14 eV without RPBE)"}, "reaction_energy_eV": {"rev-vdW-DF2": -0.83, "r²SCAN+rVV10": -0.68, "optB88-vdW": -0.92, "RPBE": -0.85, "range": "0.24 eV, 29% of their mean size (0.24 eV without RPBE)", "signs": "agree"}, "rates": {"about": "By transition-state theory, at kT/h over the highest in free energy of the top and the two sides, with no tunnelling, diffusion or count of equivalent paths. Where two fragments meet, a constant is per site, and is to be multiplied by both coverages. The adsorbate's atoms vibrate harmonically on a rigid slab, with imaginary modes and those under 50 cm⁻¹ raised to that, which understates the entropy of what is loosely bound.", "°C": [200, 300, 400], "forward": {"rev-vdW-DF2_zero_point_change_to_the_top_eV": -0.13, "rev-vdW-DF2_prefactor_over_the_top_at_300_°C_per_s": "2.4e+13", "log10_rate_constant_per_s": {"rev-vdW-DF2": [8.2, 9.2, 9.9], "r²SCAN+rVV10": [7.7, 8.8, 9.6], "optB88-vdW": [9.2, 10.0, 10.6], "RPBE": [8.7, 9.6, 10.2], "range": [1.5, 1.2, 1.0], "range_without_RPBE": [1.5, 1.2, 1.0]}}, "backward": {"rev-vdW-DF2_zero_point_change_to_the_top_eV": -0.03, "rev-vdW-DF2_prefactor_over_the_top_at_300_°C_per_s": "2.8e+13", "log10_rate_constant_per_s": {"rev-vdW-DF2": [-1.5, 1.2, 3.1], "r²SCAN+rVV10": [-0.4, 2.0, 3.8], "optB88-vdW": [-1.5, 1.2, 3.1], "RPBE": [-1.3, 1.3, 3.2], "range": [1.1, 0.8, 0.7], "range_without_RPBE": [1.1, 0.8, 0.7]}}}, "in_rev-vdW-DF2": {"apart": {"CH2OH*": "C to 1 Al; O to 1 Al", "CH2*": "C to 2 Al", "OH*": "O to 2 Al"}, "along_the_path": {"before": {"eV_against_the_top_on_the_structures_mesh": -0.61, "parting_C1–O4_Å": 1.52, "bonded": "C to 1 Al; O to 1 Al"}, "top": {"eV_against_the_top_on_the_structures_mesh": 0.0, "parting_C1–O4_Å": 2.31, "bonded": "C to 1 Al; O to 1 Al"}, "after": {"eV_against_the_top_on_the_structures_mesh": -1.32, "parting_C1–O4_Å": 4.68, "bonded": "C to 2 Al; O to 1 Al"}}, "at_the_top": {"bonds_to_the_slab_Å": {"C1–Al(s)": [1.96], "O4–Al(s)": [1.81]}, "own_bonds_Å": {"C1–H2": 1.1, "C1–H3": 1.1, "O4–H5": 0.97}, "bader_charge_e": -1.41, "bader_charges_e": {"C1": -0.65, "H2": 0.0, "H3": 0.02, "O4": -1.3, "H5": 0.53}, "work_function_eV": {"clean": 3.36, "with_it": 3.6}, "moment_of_the_cell_μB": 0.32, "largest_move_of_a_slab_atom_Å": 0.22, "wavenumbers_cm-1": "204i 105 123 124 335 453 475 507 575 669 810 1343 2968 3051 3682", "structure_Å": "C1 0.00 0.00 2.14; H2 0.42 0.81 2.76; H3 -0.52 -0.74 2.77; O4 -2.01 1.15 2.00; H5 -1.96 1.91 2.61; Al(s) 0.34 -0.21 0.22; Al(s) -2.12 1.42 0.22"}}, "run_times": ["a search for a fragment's poses with the learned potential PET-MAD (89 atoms): 168 s on 16 vCPUs (AMD EPYC).", "a search for a step's saddles with the learned potential PET-MAD (89 atoms): 457 s on 16 vCPUs (AMD EPYC).", "rev-vdW-DF2 search for a saddle and its ends in our DFT code, with the learned potential PET-MAD choosing the steps, 2 runs (89 atoms): 487 to 596 s each on 16 vCPUs (AMD EPYC).", "rev-vdW-DF2 relaxation of a slab in our DFT code (84 atoms): 28 s on 16 vCPUs (AMD EPYC).", "rev-vdW-DF2 single point on a slab in our DFT code, with a search for lower electronic states, 3 runs (84 to 89 atoms): 19 to 374 s each on 16 vCPUs (AMD EPYC).", "r²SCAN+rVV10 single point on a slab in our DFT code, with a search for lower electronic states, 2 runs (84 to 89 atoms): 89 to 330 s each on 16 vCPUs (AMD EPYC).", "optB88-vdW single point on a slab in our DFT code, with a search for lower electronic states, 2 runs (84 to 89 atoms): 42 to 222 s each on 16 vCPUs (AMD EPYC).", "RPBE single point on a slab in our DFT code, with a search for lower electronic states, 2 runs (84 to 89 atoms): 21 to 179 s each on 16 vCPUs (AMD EPYC).", "searches for saddles and their ends with a learned potential, and not DFT (89 atoms): 25 s on one shared H100.", "rev-vdW-DF2 force constants of an adsorbate by finite differences in our DFT code (89 atoms): 606 s on 16 vCPUs (AMD EPYC)."]}